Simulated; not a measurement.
{"formula": "LaInIrO6", "space_group": "P-31c", "property": "Mössbauer parameters", "of": {"nucleus": "193Ir"}, "method": {"name": "r²SCAN", "program": "dft", "known_error": "These runs use the DFT code's usual PAW data, as the ground state did."}, "notes": ["The hyperfine field rests on the calculated magnetic order, leaves out its orbital and dipolar parts, which can be as large, and isn't given as a value. It has hardly been tested at this nucleus, and may be several times off.", "Spin–orbit coupling is left out, which can move the gradients at and beside In and Ir. In our tests it moved some heavy elements' by next to nothing, and Bi's in Bi₂Se₃ by over half.", "The gradients are those of the magnetic state, whose order, uneven filling of the orbitals or slight distortion can give a site a gradient or an asymmetry that the structure's symmetry forbids.", "The gradient at Ir depends on how its open d shell is filled, which spin–orbit coupling, left out here, can change. In our tests on four salts of Fe with nearly degenerate d orbitals, the splittings were mostly 1.6 to 3 times too large.", "Where the asymmetry is near 1, the signs and Vzz's axis say little.", "The remaining notes are on the crystal's structure and ground state.", "The magnetic orders were compared without spin–orbit coupling, which is strong on Ir, and can change which is lowest.", "r²SCAN can choose the wrong magnetic order, or give one to a crystal that really has none."], "caution": "The crystal's structure or ground state is in some doubt; see the notes after the results.", "structure": {"cell": {"a": 5.408, "c": 10.142}, "sites": [["La", "2b", 0, 0, 0], ["In", "2c", "1/3", "2/3", 0.25], ["Ir", "2d", "2/3", "1/3", 0.25], ["O", "12i", 0.0323, 0.3807, 0.6421]], "relaxed_in": "r²SCAN", "starting_structure": "a calculated one from the Alexandria database"}, "values": {"sites": {"Ir": {"isomer_shift_mm_per_s": 0.91, "quadrupole_splitting_mm_per_s": 0.17, "Vzz_1e21_V_per_m2": 0.94, "asymmetry": 1.0, "contact_hyperfine_field_T": null}}}, "ground_state": {"method": "r²SCAN", "program": "dft", "energy_above_hull_meV_per_atom": 42, "magnetic_order": "antiferromagnetic", "kind_of_order_is_decided_in_this_method": null}, "notes_on_the_results": {"notes": ["The parameters are for atoms at rest. Velocities are for the γ ray of 73 keV. The splitting has the sign of eQVzz, for the ground level's tabulated quadrupole moment Q of +751 mb (Stone, IAEA, INDC(NDS)-0833, 2021).", "At Ir the asymmetry is so near 1 that the quadrupole splitting and Vzz have no sign.", "At Ir the calculation gives a contact hyperfine field of size 86.6 T.", "By Löwdin's projections in the DFT code, Ir's d orbitals hold 6.52 electrons, and dxy + dx²−y² − (dxz + dyz)/2 − dz² is −0.01, with z along the axis of Vzz. These counts move charge from anions to cations, so they compare only between sites with like neighbours, and to about 0.03 electron. A positive imbalance makes Vzz more positive, but uneven p orbitals, which aren't counted, often outweigh it.", "The isomer shift is against Ir metal, from the density at the nucleus by a straight line that is fitted to the measured shifts of 7 sites. So few sites make the known error itself unsure, and five of them are complex ions, which we calculated in salts of our own choice.", "The remaining notes are on the crystal's structure and ground state.", "The magnetic order is undecided, since the states that were compared may fill their orbitals differently.", "Without a U, the gap in r²SCAN of a compound with moments on an open d shell can be several times too narrow.", "We don't give a verdict on whether the magnetic order is decided, which is in doubt."]}, "run_times": {"this_property": ["r²SCAN single point with electric field gradients (36 atoms, 84 k-points, spin-polarised): 49 s on 16 vCPUs (Intel Xeon).", "r²SCAN single point (36 atoms, 84 k-points, spin-polarised): 46 s on 16 vCPUs (AMD EPYC).", "Together these used 25 vCPU-minutes."]}}